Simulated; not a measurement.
{"formula": "CaMn7O12", "space_group": "Im-3", "property": "magnetocrystalline anisotropy and orbital moments", "method": {"name": "r²SCAN with spin–orbit coupling, by second variation with a local stand-in for r²SCAN's exchange–correlation kernel in the spins' response", "program": "dft", "known_error": "On 20 ferromagnetic metals in our tests, given their measured structures and orders, it had the measured easy direction for 15 and the anisotropy constant within a factor of two for 10, but another order can reverse its sign."}, "notes": ["These values belong to the calculated collinear order, which may well not be the real one, and another order would have others.", "The finest k-mesh has 216 points, with 117 empty bands and a smearing of 0.1 eV.", "By its cubic symmetry the crystal has no anisotropy of second order.", "An element's sites are numbered as they come in the structure.", "The remaining notes are on the crystal's structure and ground state.", "r²SCAN+U can choose the wrong magnetic order, or give one to a crystal that really has none."], "caution": "The crystal's structure or ground state is in some doubt; see the notes after the results.", "values": {"anisotropy_constant_MJ_per_m3": null}, "structure": {"cell": {"a": 7.388}, "sites": [["Ca", "2a", 0, 0, 0], ["Mn", "6b", 0, 0.5, 0.5], ["Mn", "8c", 0.25, 0.25, 0.25], ["O", "24g", 0, 0.1783, 0.309]], "relaxed_in": "r²SCAN+U (U = 1.7 eV on Mn)", "starting_structure": "a calculated one from the Materials Project"}, "ground_state": {"method": "r²SCAN+U", "program": "dft", "energy_above_hull_meV_per_atom": 0, "magnetic_order": "ferromagnetic", "kind_of_order_is_decided_in_this_method": false}, "notes_on_the_results": {"notes": ["None of the figures below is given as a value, since it is an oxide or a halide that comes out as a metal, which is often false and then spoils the anisotropy.", "Spin–orbit coupling is added to the collinear state by second variation. In r²SCAN the spin moments within atomic spheres are Mn1 3.38, Mn2 3.22 μB. This calculation leaves out the U, so its moments and gap differ from the ground state's. The net spin moment gives μ₀M = 1.56 T.", "Orbital moments within atomic spheres, in second variation, with the spins along a, and positive where parallel to the atom's spin: Mn1 −0.009; Mn2 −0.014 μB.", "The remaining notes are on the crystal's structure and ground state.", "The Mn ions lie on a symmetry axis and, by a rough count from the net moment, may have their d level partly filled, and no run started from a Jahn–Teller distortion that alternates from ion to ion. So r²SCAN+U could have missed a gap that needs such a distortion, or an order of the orbitals or charges.", "The ground state's Fermi level lies about 1.0 eV above a gap of about 0.5 eV, with 3 electrons between them for every 20 atoms.", "The crystal comes out as a metal with its U, which suits insulators: a U favours moments, and an order of charges or orbitals that would open a gap can be missed."]}, "run_times": {"this_property": ["r²SCAN single point with force-theorem magnetic anisotropy (20 atoms, 6×6×6 k-mesh, spin-polarised): 24 s on 16 vCPUs (AMD EPYC)."]}}